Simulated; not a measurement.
{"formula": "Y2FeIn8", "space_group": "P4/mmm", "property": "relaxed structure and formation energy", "method": {"name": "r²SCAN", "program": "dft", "known_error": "On magnetic metals in our tests, it missed measured formation enthalpies by 0.08 eV per atom and volumes by 2% on average. Its competing phases and elements may have used any of our builds. Put on one zero, their energies agreed within 0.13 meV per atom in nine of ten, but about one magnetic run in fifty ended in another state."}, "notes": ["A learned potential took the relaxation's first steps, and DFT finished it. No distortion of lower symmetry was looked for, except any that an order of spins or orbitals brings, so the crystal may be unstable against one.", "The hull is built from a list of measured and predicted phases of these elements, in the same method. Most of those were relaxed by a learned potential and then loosely by DFT, which in a few left the potential's cell as it was.", "In our tests the cohesive energies of 22 transition metals missed by 0.4 eV per atom on average, and a compound carries its elements' errors in proportion.", "The states at the Fermi level are averaged over about 0.1 eV.", "A label such as In1 counts that element's sites, in the structure's order.", "The formation energy is relative to hcp Y (ferromagnetic in r²SCAN, unlike the real metal; the moments lower that metal by about 40 meV per Y atom), ferromagnetic bcc Fe and tetragonal In.", "Our list of phases has no other structure of this formula, so none was compared.", "r²SCAN puts the magnetic metals Cr, Fe and Co too low in energy beside many of their compounds, so one that has been made can seem unstable, most of all where that element is among its competing phases. In our tests, the formation energies of CoSb, Co₂P, Zr₂Co, HfCo₂, FeGe, FeSi and Cr₃Si lay about 0.1 to 0.2 eV per atom above measured ones, but those of Pt's alloys with Cr or Fe (CrPt₃, FePt, FePt₃ and Fe₃Pt) lay about as far below.", "r²SCAN can give a metal moments that are too large, or that the real one lacks, and can choose the wrong order."], "structure": {"cell": {"a": 4.603, "c": 12.172}, "sites": [["Y", "2g", 0, 0, 0.3095], ["Fe", "1a", 0, 0, 0], ["In", "2e", 0, 0.5, 0.5], ["In", "2h", 0.5, 0.5, 0.3092], ["In", "4i", 0, 0.5, 0.1213]], "relaxed_in": "r²SCAN", "before_relaxation": {"source": "a calculated one from the Open Quantum Materials Database", "space_group": "P4/mmm", "cell": {"a": 4.617, "c": 12.254}, "sites": [["Y", "2g", 0, 0, 0.3069], ["Fe", "1a", 0, 0, 0], ["In", "2e", 0, 0.5, 0.5], ["In", "2h", 0.5, 0.5, 0.3076], ["In", "4i", 0, 0.5, 0.1197]]}}, "values": {"formation_energy_eV_per_atom": -0.362, "energy_above_hull_meV_per_atom": 22, "cohesive_energy_eV_per_atom": 3.28, "band_gap_eV": 0.0, "states_at_fermi_level_per_eV_per_atom": 0.35, "unenhanced_sommerfeld_coefficient_mJ_per_K2_per_mol_of_atoms": 0.82, "density_g_per_cm3": 7.42, "volume_Å3_per_atom": 23.45, "magnetic_order": "antiferromagnetic", "kind_of_order_is_decided_in_this_method": true, "net_moment_μB_per_formula_unit": 0.0, "dimensions_of_bonding": 3, "is_polar": false, "nearest_neighbours_Å": {"Fe–In": 2.73, "In–In": 2.95, "Y–In": 3.25}, "neighbours": {"Y": "12 In (8 at 3.25 and 4 at 3.27 Å) [cuboctahedron]", "Fe": "8 In at 2.73 Å [cube]", "In1": "8 In (4 at 3.25 and 4 at 3.27 Å) and 4 Y at 3.27 Å [cuboctahedron]", "In2": "8 In (4 at 3.24 and 4 at 3.27 Å) and 4 Y at 3.25 Å [cuboctahedron]", "In3": "2 Fe at 2.73 Å, 7 In (1 at 2.95, 2 at 3.24 and 4 at 3.25 Å) and 2 Y at 3.25 Å"}, "shortest_distances_of_other_pairs_Å": {"Y–Fe": 3.77}, "lowest_mixture_of_other_formulas": [{"formula": "YIn3", "space_group": "Pm-3m", "share_of_atoms": 0.727, "formation_energy_eV_per_atom": -0.528, "structure_is_from": "the Materials Project"}, {"formula": "In", "share_of_atoms": 0.182}, {"formula": "Fe", "share_of_atoms": 0.091}], "energy_above_that_mixture_meV_per_atom": 22}, "run_times": {"relaxation_and_ground_state": ["The learned potential PET-OMat, first guess at the structure, which DFT may not use (11 atoms): 10 s on 4 vCPUs (AMD EPYC).", "r²SCAN single point, 6 runs (11 atoms): from 9 s (196 k-points, light settings) to 26 s (256 k-points, spin-polarised, light settings) on 4 vCPUs (AMD EPYC), summing to 1.8 min.", "r²SCAN single point, 7 runs (spin-polarised): from 16 s (22 atoms, 100 k-points, light settings) to 27 s (22 atoms, 128 k-points, light settings) on 16 vCPUs (AMD EPYC), summing to 2.4 min.", "r²SCAN relaxation, 2 runs (spin-polarised): 14 s (11 atoms, 144 k-points, 5 steps) and 34 s (22 atoms, 72 k-points, 4 steps) on 16 vCPUs (AMD EPYC).", "r²SCAN single point with band energies (22 atoms, 243 k-points, bands at 58 k-points, spin-polarised): 49 s on 16 vCPUs (AMD EPYC).", "Together these used 72 vCPU-minutes."]}}